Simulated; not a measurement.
{"step": "H in the O vacancy → the vacancy + H on a nearby anion, in a cell of charge +1", "site": "a vacancy of O", "place": "1.0 Å into the amorphous Al₂O₃ from interface 1, the upper cation-terminated (001) face of In₀.₅Ga₀.₅As under Al₂O₃", "stack": "Al₂O₃ on cation-terminated In₀.₅Ga₀.₅As(001)", "series": ["the reactions of one O vacancy (at O137, a vacancy of O) in a stack of Al₂O₃ on cation-terminated In₀.₅Ga₀.₅As(001), by the reagent", "the step H in the O vacancy → the vacancy + H on a nearby anion, in a cell of charge +1, at the O vacancy of amorphous Al₂O₃ in a stack of Al₂O₃ on cation-terminated In₀.₅Ga₀.₅As(001), by its depth at interface 1, the upper cation-terminated (001) face of In₀.₅Ga₀.₅As under Al₂O₃"], "model": "The clean cell has 262 atoms and is 11.8 × 11.7 Å in the plane. It repeats 19 Å of In₀.₅Ga₀.₅As and 13 Å of amorphous Al₂O₃, with no vacuum. The cell is a periodic stack of 19 Å of In₀.₅Ga₀.₅As(001), at its own r²SCAN lattice in the plane, and 13 Å of amorphous Al₂O₃, of about 3.2 g/cm³. The alloy is ordered, with In and Ga in alternate planes that are normal to the interface. The channel's two faces have 19 In–O, 14 Ga–O and 2 Ga–H bonds. The film has just enough oxygen to close every shell. The learned potentials NEP89 and PET-MAD melted the film and cooled it over about 140 ps, with restraints that kept the faces' chosen bonds, the layers and a small dipole, and kept it from crystallising. It was chosen from several such quenches for a clean gap and a weak field in the channel, in r²SCAN. r²SCAN made and undid 12 defects in it, to let it settle, and relaxed its atoms and its period. A real interface has many local structures, and this is only one model. The disorder of so small a cell leaves a built-in field of about 0.5 V/nm in the film, in HSE06, which shifts its levels with depth.", "method": "Plane-wave PAW DFT in our DFT code, with waves that fade out about a cutoff of 510 eV and end at 561, the one k-point (¼, ¼, ¼) and 0.01 eV of Gaussian smearing. A model of springs sketched routes for this step, with its possible partners and the sides from which they meet. A learned potential followed those, and proposed 4 routes. The meta-GGA r²SCAN took a single point at each one's top, and relaxed the ends of the lowest 3, with all atoms free in a fixed lattice. It ran a climbing-image nudged elastic band of five inner images on 2 of them, and the one with about the lowest top is given, with a preference for the named bonds and for low ends. The screened hybrid HSE06 then relaxed that route's ends and band again. The values in the double range-separated hybrid HISS are single points on HSE06's structures. A charge's periodic images are removed by this study's own solution of Komsa and Pasquarello's model for layered dielectrics. A band edge is the bulk's in the same functional, lined up by the potential in its layer. Every functional's start, top and end were solved with a search for lower electronic states. This is one step at one site of one model, and another mechanism can be lower. The energies have no vibrations, tunnelling or temperature.", "known_errors": "Against 10 measured activation energies of H₂'s reaction with dangling bonds and of the H's loss, with zero-point terms, HSE06 was 0.35 eV off on average (16% of their size). That missed our marks, but beat predicting no change between like cases. The others' mean misses were: HISS 0.36 eV (17%), r²SCAN 0.39 eV (18%). At the Si and Ge of a channel, its barriers counted from H₂ in the gas were on average 0.33 eV too low (21%), and its energies to free an H atom 0.48 eV too high (18%). Some of the measured barriers count from H₂ dissolved in the oxide, which could move that first error by 0.1 eV (6%) either way. Those are all in Si, SiGe, SiC or SiO₂, and no other material's, passivant's or step's energy was checked. In 162 cases drawn at random, a wider search from another seed found a top over 0.1 eV lower in r²SCAN for 11, by up to 1.05 eV (65% of its barrier). In 124 cases, VASP's r²SCAN barrier on the same structures differed by 0.01 eV on average (0.9%).", "conventions": "The reaction energy is the end's less the start's. Each is this route's own local minimum, with the reactants or the products side by side, and their lowest form can lie well under it. Atoms keep their numbers in the clean stack, but for added ones and the site's own H, which follow those, and z runs across the layers. Each near atom is given in one periodic image, so a bond may cross the cell's edge. An IAO charge is an atom's charge in our DFT code's intrinsic atomic orbitals. This thin cell's gap is wider than the bulk's, so it can hold a carrier on atoms that it would leave in a thick layer.", "bonds_in_HSE06": {"broken": ["O110–Al210", "O176–Al252", "Al234–H263", "Al248–H263"], "formed": ["O110–H263", "Al234–Al248"]}, "barrier_eV": {"HSE06": 2.42, "HISS": 2.69, "r²SCAN": 2.48}, "reverse_barrier_eV": {"HSE06": 0.93, "HISS": 1.0, "r²SCAN": 0.81}, "reaction_energy_eV": {"HSE06": 1.49, "HISS": 1.69, "r²SCAN": 1.67}, "agreement_of_the_functionals": {"spread_of_the_barrier": "0.27 eV, or 11% of HSE06's barrier", "all_give_the_reaction_energy_one_sign": true}, "paths": {"HSE06": {"distance_along_it_angstrom": [0.0, 1.38, 2.63, 3.55, 4.7, 5.85, 6.81], "uncorrected_energy_eV": [0.0, 0.34, 2.43, 1.79, 1.66, 1.64, 1.5], "lengths_angstrom": {"O110–Al210": [2.03, 2.87, 3.41, 3.43, 3.46, 3.25, 3.11], "O110–H263": [2.8, 2.56, 1.26, 0.98, 0.97, 0.96, 0.97], "O176–Al252": [1.96, 2.55, 2.79, 2.84, 2.84, 2.76, 2.69], "Al234–Al248": [2.79, 2.82, 2.55, 2.44, 2.44, 2.44, 2.44], "Al234–H263": [1.68, 1.63, 2.2, 3.08, 3.78, 4.44, 4.71], "Al248–H263": [1.7, 1.72, 1.73, 2.08, 2.24, 2.38, 2.4]}}, "r²SCAN": {"distance_along_it_angstrom": [0.0, 1.4, 2.67, 3.71, 4.77, 5.75, 6.79], "uncorrected_energy_eV": [0.0, 0.35, 2.49, 1.93, 1.85, 1.83, 1.68], "lengths_angstrom": {"O110–Al210": [2.03, 2.88, 3.41, 3.45, 3.44, 3.24, 3.1], "O110–H263": [2.8, 2.58, 1.25, 0.98, 0.97, 0.97, 0.97], "O176–Al252": [1.97, 2.57, 2.79, 2.85, 2.83, 2.75, 2.69], "Al234–Al248": [2.79, 2.82, 2.55, 2.44, 2.44, 2.44, 2.45], "Al234–H263": [1.68, 1.63, 2.24, 3.22, 3.87, 4.43, 4.72], "Al248–H263": [1.7, 1.72, 1.73, 2.11, 2.27, 2.38, 2.4]}}}, "hydrogen's_vibrations_in_r²SCAN": {"moving_atoms_with_all_others_held": ["H263"], "harmonic_modes_per_cm": {"start": [782, 1281, 1729], "top": ["1333i", 821, 1773], "end": [365, 934, 3542]}, "zero_point_energy_to_add_eV": {"barrier": {"H": -0.074, "D": -0.052}, "reverse_barrier": {"H": -0.139, "D": -0.099}, "reaction_energy": {"H": 0.065, "D": 0.046}}}, "rates": {"about": "Estimates as (kT/h) exp(−barrier/kT), with any zero-point term above, and with no entropy or tunnelling. They are for atoms that already lie as at that end, so the supply of a reactant isn't in them. A barrier under 0.15 eV has none, nor has a path with no top between its ends, or an end that is held or that lies over a dip. The isotope ratio is from the harmonic partition functions of the modes above. An error of 0.1 eV is a factor of 18 at 125 °C, and of 6 at 400 °C.", "forward at 125 °C": {"log10_per_second": {"HSE06": -16.8, "HISS": -20.2, "r²SCAN": -17.5}, "spread_in_decades": 3.4, "rate_over_that_with_D_for_every_moving_H": 2.0}, "forward at 400 °C": {"log10_per_second": {"HSE06": -4.4, "HISS": -6.4, "r²SCAN": -4.9}, "spread_in_decades": 2.0, "rate_over_that_with_D_for_every_moving_H": 1.6}, "reverse at 125 °C": {"log10_per_second": {"HSE06": 2.9, "HISS": 2.0, "r²SCAN": 4.4}, "spread_in_decades": 2.4, "rate_over_that_with_D_for_every_moving_H": 3.9}, "reverse at 400 °C": {"log10_per_second": {"HSE06": 7.2, "HISS": 6.7, "r²SCAN": 8.1}, "spread_in_decades": 1.4, "rate_over_that_with_D_for_every_moving_H": 2.4}}, "electrons_in_HSE06": {"gap of In₀.₅Ga₀.₅As, eV": 0.52, "start": {"iao_charges": {"H263": -0.22, "Al234": 1.25, "Al248": 1.24, "O110": -0.84}}, "top": {"iao_charges": {"H263": 0.23, "Al234": 0.89, "Al248": 1.12, "O110": -0.82}}, "end": {"iao_charges": {"H263": 0.39, "Al234": 0.89, "Al248": 0.92, "O110": -0.74}, "localised orbitals over the valence edge of In₀.₅Ga₀.₅As": [{"eV": -0.94, "spin": "both", "filling": 1.0, "largest_shares": {"Al234": 0.15, "Al248": 0.15, "O257": 0.03, "O115": 0.03}}]}}, "ends_in_HSE06": {"start": [{"atom": "H263", "bonds_angstrom": {"Al234": 1.684, "Al248": 1.697}, "bond_angles_degrees": [111.0]}, {"atom": "Al234", "bonds_angstrom": {"H263": 1.684, "O238": 1.698, "O257": 1.714, "O171": 1.754}, "bond_angles_degrees": [99.0, 107.2, 107.8, 112.8, 113.5, 115.2]}, {"atom": "Al248", "bonds_angstrom": {"H263": 1.697, "O110": 1.715, "O176": 1.74, "O115": 1.747}, "bond_angles_degrees": [96.5, 96.9, 107.7, 110.1, 117.1, 130.1]}, {"atom": "O110", "bonds_angstrom": {"Al248": 1.715, "Ga98": 1.887, "Al210": 2.034}, "bond_angles_degrees": [91.5, 117.9, 137.4]}], "end": [{"atom": "H263", "bonds_angstrom": {"O110": 0.966}}, {"atom": "Al234", "bonds_angstrom": {"O238": 1.748, "O257": 1.8, "O171": 1.847, "Al248": 2.443}, "bond_angles_degrees": [85.6, 100.9, 101.4, 103.9, 105.9, 149.9]}, {"atom": "Al248", "bonds_angstrom": {"O176": 1.766, "O115": 1.79, "O110": 1.805, "Al234": 2.443}, "bond_angles_degrees": [95.1, 99.0, 102.5, 108.3, 112.9, 134.1]}, {"atom": "O110", "bonds_angstrom": {"H263": 0.966, "Al248": 1.805, "Ga98": 2.005}, "bond_angles_degrees": [104.2, 116.6, 138.6]}]}, "near_atoms_in_HSE06_angstrom": {"start": {"H263": [0.16, 0.66, 0.56], "O110": [1.02, -1.89, -0.18], "Al248": [1.39, -0.49, 0.74], "Al234": [-0.12, 1.49, 2.0], "O111": [-2.42, -0.68, 0.59], "Ga98": [-0.2, -2.39, -1.53], "O115": [2.73, 0.62, 0.62], "O171": [-1.11, 0.29, 2.82], "O176": [1.5, -1.29, 2.28], "O134": [-0.62, -2.41, 1.97], "In99": [-2.9, 0.9, -0.88], "O105": [-1.6, 2.57, -0.92], "O238": [-0.92, 2.97, 1.8], "O257": [1.37, 1.57, 2.85], "O107": [-1.62, -3.2, -0.56], "Al252": [-0.16, -1.28, 3.33], "In103": [3.21, 1.13, -1.39], "Al210": [1.15, -3.08, 1.47], "Al170": [3.01, 1.41, 2.23], "O113": [1.13, -4.6, 0.46], "As90": [1.26, -3.83, -2.79], "Al130": [3.59, -1.66, 2.81], "O167": [3.06, -3.06, 1.76], "As93": [4.41, -0.79, -2.62], "In85": [2.73, -2.13, -4.15], "In101": [2.86, -4.93, -0.88]}, "top, those over 0.1 Å from the start": {"H263": [0.0, 0.0, 0.0], "O110": [0.58, -0.92, -0.63], "Al248": [1.52, -0.39, 0.72], "Al234": [-0.08, 1.31, 1.77], "Ga98": [-0.38, -2.14, -1.71], "O115": [2.85, 0.73, 0.62], "O176": [1.95, -1.55, 1.9], "O134": [-0.45, -2.36, 2.01], "O238": [-0.92, 2.83, 1.75], "O107": [-1.56, -3.11, -0.57], "Al252": [-0.37, -1.26, 3.43], "In103": [3.19, 1.24, -1.41], "Al210": [1.26, -3.27, 1.75], "O113": [1.04, -4.53, 0.5], "As90": [1.23, -3.67, -2.7], "Al130": [3.63, -1.8, 2.73], "O167": [3.14, -3.51, 1.86]}, "end, those over 0.1 Å from the start": {"H263": [1.92, -1.72, -1.16], "O110": [1.12, -1.37, -0.77], "Al248": [1.32, -0.33, 0.7], "Al234": [-0.07, 1.34, 1.81], "Ga98": [-0.36, -2.28, -1.76], "O115": [2.78, 0.7, 0.62], "O171": [-1.18, 0.34, 2.9], "O176": [1.88, -1.49, 1.91], "O134": [-0.48, -2.34, 1.98], "O238": [-0.93, 2.86, 1.77], "Al252": [-0.35, -1.23, 3.41], "Al210": [1.25, -3.23, 1.72], "O113": [1.05, -4.53, 0.49], "Al130": [3.57, -1.75, 2.71], "O167": [3.12, -3.45, 1.84]}}, "other_routes_in_r²SCAN": ["Its top lies 0.28 eV over the given one's."], "run_times": ["r²SCAN relaxation in our DFT code (262 atoms): 176 s on 16 vCPUs (AMD EPYC).", "r²SCAN single point with a search for lower states in our DFT code, 4 runs (262 atoms): 114 to 408 s each on 32 vCPUs (AMD EPYC, AMD EPYC 9755, Intel Xeon).", "sketches of the reaction's routes from a model of springs: 5 s on 2 vCPUs (AMD EPYC).", "searches for saddles and their ends with a learned potential, and not DFT (262 atoms): 76 s on one shared H100.", "r²SCAN single point in our DFT code, 4 runs (262 atoms): 103 to 194 s each on 16 vCPUs (AMD EPYC 9755, Intel Xeon, Intel Xeon 6975P-C).", "r²SCAN relaxation of a reaction's end in our DFT code, 6 runs (262 atoms): 256 to 562 s each on 16 vCPUs (AMD EPYC, Intel Xeon).", "r²SCAN elastic band in our DFT code, 2 runs (262 atoms): 998 to 1,389 s each on 32 vCPUs (AMD EPYC 9755).", "HSE06 relaxation in our DFT code (262 atoms): 330 s on 32 vCPUs (AMD EPYC).", "HSE06 single point with a search for lower states in our DFT code (262 atoms): 55 s on one H200.", "HSE06 relaxation of a reaction's end in our DFT code, 2 runs (262 atoms): 360 to 436 s each on 32 vCPUs (AMD EPYC, Intel Xeon).", "HSE06 elastic band in our DFT code (262 atoms): 162 s on one H100.", "HSE06 single point with a search for lower states in our DFT code, 3 runs (262 atoms): 54 s each on one H100.", "HISS single point with a search for lower states in our DFT code, 4 runs (262 atoms): 70 to 74 s each on one H100.", "r²SCAN displacements of hydrogen in our DFT code, 3 runs (262 atoms): 272 to 501 s each on 16 vCPUs (AMD EPYC, Intel Xeon)."]}